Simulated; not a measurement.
{"what": "Modifying a surface, as before an etch: added HCl, on a rearranged form of amorphous Ta₂O₅ with OH", "coverage": "4 HCl molecules in the cell, which is 3.1 per nm²", "series": "The coverage changes, through 1, 2, 4, 6 and 8 in the cell.", "method": "Plane-wave PAW DFT in our DFT code, with a smooth cutoff centred on 570 eV, a Γ-centred 2×2 mesh, a dipole correction, and Gaussian smearing of 0.02 eV, extrapolated to zero. Slabs and gases were relaxed in r²SCAN+rVV10. RPBE, rev-vdW-DF2 and HSE06 are single points on the r²SCAN+rVV10 structures and lattice, and of those only rev-vdW-DF2 has dispersion. The cell keeps the untreated lattice, so a modified layer can be strained. Energies have no zero-point, thermal or spin–orbit terms, and none is a barrier. Each slab's energy had a search for lower electronic states, spin-polarised ones included (a lighter one in HSE06). Each gas is the lowest of a few shapes, in each functional's own lowest spin, which needn't be the measured ground state.", "starting_surface": "Ta₂₄H₁₂O₆₆, over 127.0 Å². The slab was cut from a glass that the learned potential PET-MAD-S 1.6 quenched from the melt, and that r²SCAN+rVV10 relaxed to zero stress. Its lower part is held, and carries three split water molecules. That potential placed the water, and annealed the slab, and r²SCAN+rVV10 then chose among several forms. This is one patch of 1.3 nm² of one glass, whose sites differ from each other and from other patches'. All that, and any count in its name, describes the surface as it was first made. A further search with nothing added, on learned potentials and then in DFT, found a rearranged form, which is the start here. Its energy against the first, in eV a cell, is -1.00 in r²SCAN+rVV10, -0.46 in RPBE and -0.94 in rev-vdW-DF2. Back bonds broken: 5 Ta–O. New ones: 2 Ta–O. It has 2 fewer OH and 1 more H₂O. Some H has gone into the slab, down to 3.2 Å under the first form's top cation. Atoms other than H, N, O, S and halogens that lie over 1.2 Å from the first places that they best match: 1 Ta (up to 2.4 Å). A real surface needn't have this form.", "search": "Basin hopping with short anneals, on the learned potentials PET-MAD-XS and PET-MAD-S (1.6), which have no spin, tried 6,392 structures, with the added atoms on the surface, in its bonds and beneath it. From the lowest, 200 more were tried on another learned potential. The lowest from a search that began on the surface as it was first made was a start and a candidate too. The lowest structures at a neighbouring coverage (after a further search) and with other added elements were also tried here, first on a learned potential. The structure shown was missed by this coverage's own search, and found by a further search from a neighbouring coverage's lowest. The surface's own atoms could move, but none was added or lost. A structure didn't count if a molecule had come off (but for a hydride that hydrogen bonds hold), if two like added atoms had bonded, if one lay among the held atoms, or if it stood over 6 Å above the starting top. DFT calculated 22 of them and relaxed 15, with PET-MAD-S choosing the optimiser's steps. The lowest in this cell needn't be the real surface's form, nor one that it can reach.", "known_errors": "This surface's values haven't been checked against measurements. On elemental metals, r²SCAN+rVV10 overbound 14 measured adatoms by a mean 12% of their bonds (0.41 eV), and RPBE erred by 5%. Against nine measured enthalpies of reactions among main-group gases, the bare electronic energies were off by a mean 2% (0.16 eV) in r²SCAN+rVV10, 8% in RPBE, 5% in rev-vdW-DF2 and 2% in HSE06. Against four of tungsten's fluorides, which also lack spin–orbit coupling, r²SCAN+rVV10 overbound by a mean 7% (0.9 eV). Removal energies haven't been checked against measurements, and aren't etch rates. They can jump by several eV between coverages, with how well the hole heals. Of about 1,600 whose remaining atoms another calculation also reached, a fifth were over 10% lower with the rest in its lowest known form. RPBE's removal energies can be far below the others'. In one test each on Si, TiN and HfO₂, relaxing the slabs in RPBE at its own volume raised them by 1, 5 and 19% (up to 0.65 eV), which closed under a fifth of that difference. A second search, twice as hard and from another seed, ended over 0.05 eV a cell above or below the first in 3 of 78 plain overlayers, and in 33 of 76 rebuilt layers. Those 33 differed by a median 3% of the mean reaction energy (0.04 eV), and four by over 10%. On the same structures and one k-point, VASP differed from our DFT code by a mean 0.7% in both 173 reaction energies (0.01 eV) and 100 removal energies (0.03 eV). Lower structures can still have been missed. A rebuilt layer's shift of levels depends on the structure that its search ended in, which all the methods share. In 76 such layers a second search moved it by a mean 22% (0.24 eV) in r²SCAN+rVV10, and by up to 2 eV, with a change of sign. It moved 78 plain overlayers' shifts by a mean 4%, and seven of those by 0.05 to 0.5 eV.", "lowest_structure_in_r²SCAN+rVV10": "Back bonds broken in the cell: 4. Added atoms that lie beneath a neighbour, other than H on N, O or a halogen: 0. Atoms other than H, N, O, S and halogens that lie over 1.2 Å from the starting places that they best match: 1 Ta (up to 2.4 Å; 1 lifted by over 1.5 Å, and at most 1.7). Still whole: 0 of the 4 HCl. New bonds among the surface's own atoms: 3 Ta–O. These changes count from the rearranged start. Of the back bonds of the surface as it was first made it breaks fewer (none), so some may only undo that rearrangement. New bonds to the starting surface's terminal groups aren't counted, though those can take part. Formed, and still on the surface: 3 H₂O (1 bonded to an atom of the surface).", "reaction_energies_eV (negative is downhill)": [{"reaction": "HCl(g) → HCl(surface, split or whole)", "mean_from_the_starting_surface": {"r²SCAN+rVV10": -1.07, "RPBE": -0.66, "rev-vdW-DF2": -0.97, "HSE06": -0.92}, "methods_on_its_sign": "they agree", "mean_from_2_to_4_in_the_cell": {"r²SCAN+rVV10": -1.05, "RPBE": -0.7, "rev-vdW-DF2": -0.96, "HSE06": -0.95}}], "taking_off_an_atom": {"about": "The energy to take one atom of the surface into the gas, alone or with ligands from within 5 Å. PET-MAD-S ranked up to 12 unlike atoms that have enough within that reach, mostly with only their own and the nearest others, and DFT relaxed what the easiest of those left behind. That had no further search, so each value is an upper bound on its reaction's energy in this cell. A lone atom was taken from a modified site. Bonds and moves are net changes, since a like atom can drop into the hole. Only these products were tried.", "from_this_surface": [{"leaves_as": "H₂O(g)", "its_unpaired_electrons_in_r²SCAN+rVV10": 0, "energy_eV": {"r²SCAN+rVV10": 0.85, "RPBE": 0.44, "rev-vdW-DF2": 0.78, "HSE06": 0.67}, "methods_on_the_sign": "they agree", "its_ligands": "It had 2 of its 2 ligands already.", "atoms_tried": 12, "largest_move_of_the_rest_Å": 0.19}]}, "the_modified_layer": {"about": "All in r²SCAN+rVV10, as means over each group. For the surface's own atoms, two numbers are the values before and after the modification. Bonds are judged by distance. A back bond joins two of the starting surface's atoms, other than H and terminal groups, and counts as broken once it's 25% longer or another atom has gone into it. ICOHP (more negative for a stronger covalent bond, and not a bond energy) and the bond order ICOBI come from our DFT code's own, still provisional projection, and compare only between bonds of the same elements. Bader's charges are left out where their basins are in doubt. Löwdin's depend on the projection, and show only trends.", "added_atoms": [{"atoms": "4 Cl, bonded to 1 Ta", "height_over_those_Å": 1.91, "Bader_charge_e": -0.63, "Löwdin_charge_e": -0.36, "Cl–Ta": {"length_Å": 2.408, "range_Å": [2.33, 2.48], "ICOHP_eV": -4.54, "ICOBI": 0.74}}, {"atoms": "4 H, bonded to 1 O", "height_over_those_Å": 0.42, "Bader_charge_e": 0.64, "Löwdin_charge_e": 0.41, "H–O": {"length_Å": 0.986, "range_Å": [0.97, 1.02], "ICOHP_eV": -8.86, "ICOBI": 0.72}}], "lowest_and_highest_added_atom_over_the_starting_top_Å": [-2.13, -0.15], "mean_distance_to_the_nearest_like_added_atom_Å": {"H": 1.83, "Cl": 3.91}, "the_surface's_atoms": [{"atoms": "2 O, bonded to 1 H of the added atoms", "rise_Å": 0.41, "Bader_charge_e": [-1.2, -1.25], "change_of_Löwdin_charge_e": 0.01}, {"atoms": "1 lifted O, bonded to 2 H of the added atoms", "rise_Å": 2.53, "Bader_charge_e": [-1.2, -1.22], "change_of_Löwdin_charge_e": 0.03, "back_bonds_an_atom": {"before": 2.0, "kept": 0.0, "broken": 2.0, "new": {"Ta": 1.0}}}, {"atoms": "2 Ta, bonded to 1 Cl of the added atoms", "rise_Å": -0.13, "Bader_charge_e": [3.04, 3.02], "change_of_Löwdin_charge_e": -0.1, "back_bonds_an_atom": {"before": 4.5, "kept": 4.5}, "kept_back_bonds": {"to": "O", "length_Å": [1.954, 1.956], "ICOHP_eV": [-6.49, -6.49], "ICOBI": [0.806, 0.807]}}, {"atoms": "1 lifted Ta, bonded to 2 Cl of the added atoms", "rise_Å": 1.74, "Bader_charge_e": [3.02, 2.91], "change_of_Löwdin_charge_e": -0.15, "back_bonds_an_atom": {"before": 5.0, "kept": 3.0, "broken": 2.0, "new": {"O": 1.0}}, "kept_back_bonds": {"to": "O", "length_Å": [1.972, 1.923], "ICOHP_eV": [-6.54, -6.88], "ICOBI": [0.834, 0.908]}}], "broken_back_bonds_in_the_cell": 4, "held_by_hydrogen_bonds_alone": {"H₂O": 2}}, "levels_eV": {"about": "The edges are the highest filled and lowest empty levels on the mesh, from the vacuum over the top face. The whole slab's are often states of its untreated back, so the upper half's take only levels with a third or more of their weight above about the starting slab's middle, and can jump by 1 eV or more as a level crosses that share. They are a thin slab's, which may be surface states, and aren't the bulk's ionisation energy or electron affinity.", "edges": {"r²SCAN+rVV10": {"before": {"whole_slab": [-7.5, -3.76], "upper_half": [-7.5, -3.62]}, "after": {"whole_slab": [-7.91, -4.43], "upper_half": [-7.91, -4.43]}}, "HSE06": {"before": {"whole_slab": [-8.31, -3.5], "upper_half": [-8.31, -3.35]}, "after": {"whole_slab": [-8.54, -4.13], "upper_half": [-8.54, -4.13]}}}, "rise_of_the_vacuum_level_over_the_held_atoms'_potential": {"r²SCAN+rVV10": 0.55, "RPBE": 0.59, "rev-vdW-DF2": 0.54, "HSE06": 0.5}}, "other_structures": {"others_that_r²SCAN+rVV10_relaxed_to_within_0.01_to_0.2_eV_a_cell": 2, "some_with_other_sites_or_bonds (which needn't be the next lowest)": [{"r²SCAN+rVV10_energy_above_this_one_eV_a_cell": 0.02, "added_atoms": "4 H bonded to 1 O; 3 Cl bonded to 1 Ta; 1 Cl held by hydrogen bonds alone. Broken bonds of the surface's own: 4. New ones: 1."}, {"r²SCAN+rVV10_energy_above_this_one_eV_a_cell": 0.48, "added_atoms": "3 Cl bonded to 1 Ta; 3 H bonded to 1 O; 1 Cl bonded to 1 H; 1 H bonded to 1 Cl. Broken bonds of the surface's own: 0."}]}, "structure": {"about": "Relaxed in r²SCAN+rVV10, in Cartesian Å, and without its 67 deepest atoms.", "cell": [[11.128, 0.0, 0.0], [-0.443, 11.412, 0.0], [0.0, 0.0, 32.0]], "added": ["Cl 6.34 0.04 14.40", "H 2.80 9.77 14.04", "Cl 7.09 4.53 13.99", "Cl 3.42 7.69 13.33", "Cl 10.18 3.95 13.27", "H 2.65 0.07 13.00", "H 2.48 5.65 12.60", "H 1.29 4.62 12.42"], "others": ["H 3.62 10.99 14.47", "O 2.73 10.72 14.22", "H 8.31 10.01 12.87", "H 10.79 1.95 12.68", "O 7.47 1.88 12.30", "O 11.00 1.08 12.29", "H 1.34 0.78 12.21", "O 8.06 10.63 12.18", "O 2.33 0.54 12.16", "Ta 8.04 3.63 12.06", "Ta 6.57 0.14 12.04", "O 2.10 4.97 12.00", "O 5.50 9.68 11.96", "H 10.61 1.11 11.41", "O 4.90 0.69 11.40", "O 5.74 6.99 11.31", "Ta 4.33 8.43 11.17", "O 8.41 5.61 11.16", "O 6.45 4.03 11.03", "O 2.95 9.78 10.97", "O 8.73 8.44 10.96", "O 0.22 6.64 10.93", "O 9.31 3.03 10.67", "O 3.11 6.93 10.48", "Ta 3.34 0.16 10.37", "Ta 6.63 5.79 10.30", "O 6.84 11.35 10.23", "H 4.25 2.80 10.20", "Ta 8.28 10.13 10.18", "Ta 9.69 6.96 10.13", "Ta 1.75 5.85 9.96", "O 3.54 2.23 9.87", "O 0.81 3.89 9.85", "O 9.78 11.12 9.73", "O 1.66 0.91 9.66"]}, "run_times": ["r²SCAN+rVV10 relaxation of the starting surface in our DFT code, with other functionals' single points, 2 runs (102 atoms): 768 to 1,795 s each on 16 vCPUs (AMD EPYC, AMD EPYC 9755).", "r²SCAN+rVV10 relaxations of a gas in our DFT code, with other functionals' single points, 2 runs (2 to 3 atoms): 291 to 800 s each on 8 vCPUs (AMD EPYC).", "relaxations with the treatment undone, on the learned potential PET-MAD-S (1.6): 40 s on 16 vCPUs (AMD EPYC 9755).", "HSE06 single points in our DFT code, from r²SCAN+rVV10's states, 2 runs (102 to 110 atoms): 68 to 105 s each on one H100.", "basin hopping on the learned potentials PET-MAD-XS and PET-MAD-S (1.6), 3 runs (110 atoms): 2,313 to 2,514 s each on 16 vCPUs (AMD EPYC, Intel Xeon).", "random changes to structures, with no calculation: 9 s on 4 vCPUs (AMD EPYC).", "relaxations with a learned potential, and not DFT, 3 runs (110 atoms): 2 to 38 s each on one shared H100.", "r²SCAN+rVV10 relaxations of a coverage's candidates in our DFT code, with other functionals' single points, 2 runs (110 atoms): 1,687 to 8,107 s each on 16 vCPUs (AMD EPYC 9755, Intel Xeon 6975P-C).", "r²SCAN+rVV10 relaxations of the surfaces that products leave behind, in our DFT code, with other functionals' single points (107 atoms): 1,829 s on 16 vCPUs (AMD EPYC 9755)."]}